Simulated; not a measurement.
{"formula": "La4Ti2O4Se5", "space_group": "Cmc2_1", "property": "relaxed structure and formation energy", "method": {"name": "r²SCAN", "program": "dft", "known_error": "On compounds other than oxides and halides in our tests, it missed measured formation enthalpies by 0.06 eV per atom and volumes by 1.6% on average. Its competing phases and elements may have used any of our builds. Put on one zero, their energies agreed within 0.13 meV per atom in nine of ten, but about one magnetic run in fifty ended in another state."}, "notes": ["The hull is built from a list of measured and predicted phases of these elements, in the same method. Most of those were relaxed by a learned potential and then loosely by DFT, which in a few left the potential's cell as it was.", "In our tests the cohesive energies of 22 transition metals missed by 0.4 eV per atom on average, and a compound carries its elements' errors in proportion.", "A label such as La1 counts that element's sites, in the structure's order.", "Our list of phases has no other structure of this formula, so none was compared.", "The relaxed crystal is itself among the listed phases, one from the Materials Project.", "Its gap is called direct or indirect in the zone of the magnetic cell, which is twice as large as the crystal's primitive cell and folds its bands.", "r²SCAN can choose the wrong magnetic order, or give one to a crystal that really has none."], "caution": "Some of these results are doubtful; see the notes after them.", "values": {"formation_energy_eV_per_atom": -2.806, "energy_above_hull_meV_per_atom": 0, "cohesive_energy_eV_per_atom": 6.08, "band_gap_eV": 0.95, "gap_is_direct": true, "least_direct_gap_eV": 0.95, "density_g_per_cm3": 5.94, "volume_Å3_per_atom": 20.67, "magnetic_order": "antiferromagnetic", "kind_of_order_is_decided_in_this_method": true, "net_moment_μB_per_formula_unit": 0.0, "dimensions_of_bonding": 3, "is_polar": true, "nearest_neighbours_Å": {"Ti–O": 1.88, "La–O": 2.29, "Ti–Se": 2.57, "La–Se": 3.06}, "neighbours": {"La1": "2 O at 2.29 Å (121° apart) and 5 Se at 3.11 to 3.26 Å [1 more Se at 3.74 Å]", "La2, La3 and La8": "3 O at 2.41 to 2.51 Å and 5 Se at 3.06 to 3.34 Å [more Se from 3.84 Å]", "La4": "4 O (2 at 2.33, 1 at 2.49 and 1 at 2.51 Å) and 4 Se at 3.17 Å [1 more Se at 3.58 Å]", "La5": "3 O (1 at 2.44 and 2 at 2.47 Å) and 6 Se at 3.12 to 3.58 Å [1 more Se at 4.09 Å]", "La6": "3 O (2 at 2.44 and 1 at 2.46 Å), 6 Se (5 at 3.09 to 3.40 and 1 at 3.84 Å), 2 Ti at 3.74 Å and 2 La at 3.80 Å [1 more Se at 4.02 Å]", "La7": "3 O (2 at 2.39 and 1 at 2.50 Å) and 5 Se (2 at 3.08, 1 at 3.18 and 2 at 3.32 Å) [1 more Se at 3.77 Å]", "Ti1, Ti2 and Ti4": "2 O at 1.92 to 1.98 Å (163 to 179° apart) and 4 Se at 2.64 to 2.83 Å [TiO₂Se₄ octahedron, uneven bonds, angles 81 to 98°]", "Ti3": "1 O at 1.88 Å and 5 Se (1 at 2.57 and 4 at 2.66 Å) [TiOSe₅ octahedron, angles 83 to 97°]", "O1, O2, O3, O4, O7 and O8": "1 Ti at 1.92 to 1.98 Å and 3 La at 2.39 to 2.51 Å", "O5": "4 La (2 at 2.33, 1 at 2.44 and 1 at 2.46 Å)", "O6": "1 Ti at 1.88 Å and 2 La at 2.29 Å", "Se1, Se2, Se6 and Se7": "2 Ti at 2.64 to 2.73 Å (94 to 98° apart) and 4 La at 3.11 to 3.58 Å", "Se3": "2 Ti at 2.66 Å (97° apart) and 4 La (2 at 3.08, 1 at 3.26 and 1 at 3.84 Å)", "Se4": "2 Ti at 2.66 Å (97° apart) and 3 La (2 at 3.06 and 1 at 3.33 Å)", "Se5": "1 Ti at 2.57 Å and 4 La (2 at 3.09 and 2 at 3.12 Å)", "Se8 and Se9": "2 Ti at 2.83 Å (90° apart) and 4 La at 3.11 to 3.17 Å", "Se10": "6 La (2 at 3.21, 2 at 3.33 and 2 at 3.34 Å)"}, "shortest_distances_of_other_pairs_Å": {"La–Ti": 3.52, "Ti–Ti": 4.0}, "lowest_mixture_of_other_formulas": [{"formula": "La2Se3", "space_group": "Pnma", "share_of_atoms": 0.467, "formation_energy_eV_per_atom": -2.348, "structure_is_by_analogy": true}, {"formula": "La3Ti3O8Se2", "space_group": "P2_1/m", "share_of_atoms": 0.427, "formation_energy_eV_per_atom": -3.295, "structure_is_by_analogy": true}, {"formula": "TiO", "space_group": "P-62m", "share_of_atoms": 0.107, "formation_energy_eV_per_atom": -2.804, "structure_is_from": "the Materials Project"}], "energy_above_that_mixture_meV_per_atom": -5}, "structure": {"cell": {"a": 3.995, "b": 33.167, "c": 18.722}, "sites": [["La", "4a", 0, 0.043, -0.0022], ["La", "4a", 0, 0.0659, 0.3685], ["La", "4a", 0, 0.0654, 0.6288], ["La", "4a", 0, 0.1837, 0.5], ["La", "4a", 0, 0.2408, 0.1102], ["La", "4a", 0, 0.2433, 0.8855], ["La", "4a", 0, 0.3969, 0.2936], ["La", "4a", 0, 0.3959, 0.7023], ["Ti", "4a", 0, 0.1706, 0.3124], ["Ti", "4a", 0, 0.1714, 0.6868], ["Ti", "4a", 0, 0.3687, 0.5045], ["Ti", "4a", 0, 0.5009, 0.2478], ["O", "4a", 0, 0.1165, 0.271], ["O", "4a", 0, 0.1165, 0.7278], ["O", "4a", 0, 0.2148, 0.3789], ["O", "4a", 0, 0.2157, 0.6212], ["O", "4a", 0, 0.2799, 0.9997], ["O", "4a", 0, 0.425, 0.5171], ["O", "4a", 0, 0.4495, 0.198], ["O", "4a", 0, 0.4487, 0.7986], ["Se", "4a", 0, 0.0282, 0.1623], ["Se", "4a", 0, 0.0266, 0.8341], ["Se", "4a", 0, 0.1283, 0.9108], ["Se", "4a", 0, 0.1407, 0.0972], ["Se", "4a", 0, 0.2914, 0.4954], ["Se", "4a", 0, 0.3022, 0.2677], ["Se", "4a", 0, 0.3007, 0.735], ["Se", "4a", 0, 0.3642, 0.1006], ["Se", "4a", 0, 0.3643, 0.8994], ["Se", "4a", 0, 0.4673, 0.9986]], "relaxed_in": "r²SCAN", "before_relaxation": {"source": "a calculated one from the Materials Project", "space_group": "Cmc2_1", "cell": {"a": 4.036, "b": 33.3, "c": 18.686}, "sites": [["La", "4a", 0, 0.0423, 0], ["La", "4a", 0, 0.0658, 0.3694], ["La", "4a", 0, 0.0658, 0.6292], ["La", "4a", 0, 0.1842, 0.4996], ["La", "4a", 0, 0.2414, 0.1111], ["La", "4a", 0, 0.2425, 0.8877], ["La", "4a", 0, 0.3969, 0.2933], ["La", "4a", 0, 0.3968, 0.7044], ["Ti", "4a", 0, 0.1711, 0.3117], ["Ti", "4a", 0, 0.1714, 0.6871], ["Ti", "4a", 0, 0.3704, 0.5017], ["Ti", "4a", 0, 0.5, 0.2497], ["O", "4a", 0, 0.1162, 0.2714], ["O", "4a", 0, 0.1162, 0.7277], ["O", "4a", 0, 0.216, 0.3784], ["O", "4a", 0, 0.2162, 0.6209], ["O", "4a", 0, 0.2792, 0.9994], ["O", "4a", 0, 0.4271, 0.5102], ["O", "4a", 0, 0.4488, 0.1982], ["O", "4a", 0, 0.4489, 0.8009], ["Se", "4a", 0, 0.0266, 0.1652], ["Se", "4a", 0, 0.0268, 0.835], ["Se", "4a", 0, 0.13, 0.9095], ["Se", "4a", 0, 0.1356, 0.0945], ["Se", "4a", 0, 0.2927, 0.4989], ["Se", "4a", 0, 0.3024, 0.2663], ["Se", "4a", 0, 0.3021, 0.7339], ["Se", "4a", 0, 0.3637, 0.0999], ["Se", "4a", 0, 0.3636, 0.8994], ["Se", "4a", 0, 0.4666, 0.9995]]}}, "notes_on_the_results": {"notes": ["DFT reaches this structure both by itself and after a learned potential has taken the relaxation's first steps. No distortion of lower symmetry was looked for, except any that an order of spins or orbitals brings, so the crystal may be unstable against one.", "Through its 2 to 4 O and 4 to 6 Se, each La shares faces with 2 to 3 La and 0 to 2 Ti, edges with 4 to 6 La and 0 to 5 Ti, and corners with 3 to 8 La and 2 to 4 Ti. Through their 2 O and 4 Se, Ti1 and Ti2 each share faces with 2 La, edges with 5 La and 2 Ti, and corners with 6 La. Through its 1 O and 5 Se, Ti3 shares edges with 8 La and 2 Ti, and corners with 4 La. Through its 2 O and 4 Se, Ti4 shares faces with 2 La, edges with 4 La and 2 Ti, and corners with 8 La.", "The formation energy is relative to double hcp La, ω-Ti (lower in r²SCAN than its usual form), O₂ molecules and trigonal Se.", "Without a U, the gap in r²SCAN of a compound with moments on an open d shell can be several times too narrow."]}, "run_times": {"relaxation_and_ground_state": ["The learned potential PET-MAD, first guess at the structure, which DFT may not use (60 atoms): 18 s on 4 vCPUs (Intel Xeon).", "r²SCAN single point, 68 runs: from 27 s (60 atoms, 40 k-points, light settings) to 10 min (120 atoms, 20 k-points, spin-polarised) on 16 vCPUs, summing to 4.8 h.", "r²SCAN relaxation, 4 runs (spin-polarised): from 2.5 min (120 atoms, 8 k-points, 6 steps) to 13 min (60 atoms, 40 k-points, 8 steps) on 16 vCPUs, summing to 27 min.", "r²SCAN single point with band energies, 2 runs (120 atoms, 20 k-points, spin-polarised): 25 min (bands at 37 k-points) and 29 min (bands at 22 k-points) on 16 vCPUs (Intel Xeon).", "Together these used 98 vCPU-hours."]}}